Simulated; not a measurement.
{"formula": "Ir4Ga3Al", "space_group": "P4/mmm", "property": "electric field gradients and quadrupole couplings", "method": {"name": "r²SCAN", "program": "dft", "known_error": "These runs use's own PAW data, which differ from the ground state's."}, "notes": ["The gradients are for atoms at rest. Vzz is the tensor's principal value of largest size. A coupling is the size of eQVzz/h, for the isotope's tabulated quadrupole moment Q (Stone, IAEA, INDC(NDS)-0833, 2021). A site's number counts its element's sites in the structure's order.", "Spin–orbit coupling is left out, which can move the gradients at and beside Ir. In our tests it moved some heavy elements' by next to nothing, and Bi's in Bi₂Se₃ by over half."], "caution": "Some of these results are doubtful; see the notes after them.", "values": {"sites": {"Ir1": {"Vzz_1e21_V_per_m2": 0.99, "asymmetry": 0.0, "Vzz_axis": "along c", "isotope": "191Ir", "quadrupole_coupling_size_MHz": 19.6, "highest_NQR_line_MHz": 9.8}, "Ir2": {"Vzz_1e21_V_per_m2": -0.51, "asymmetry": 0.0, "Vzz_axis": "along c", "isotope": "191Ir", "quadrupole_coupling_size_MHz": 10.1, "highest_NQR_line_MHz": 5.07}, "Ga1": {"Vzz_1e21_V_per_m2": -0.03}, "Ga2": {"Vzz_1e21_V_per_m2": -0.36, "asymmetry": 0.0, "isotope": "69Ga", "quadrupole_coupling_size_MHz": 1.48, "highest_NQR_line_MHz": 0.741}, "Al": {"Vzz_1e21_V_per_m2": 0.22, "asymmetry": 0.0, "isotope": "27Al", "quadrupole_coupling_size_MHz": 0.784, "highest_NQR_line_MHz": 0.235}}}, "structure": {"cell": {"a": 3.016, "c": 12.086}, "sites": [["Ir", "2g", 0, 0, 0.1261], ["Ir", "2g", 0, 0, 0.377], ["Ga", "1c", 0.5, 0.5, 0], ["Ga", "2h", 0.5, 0.5, 0.2511], ["Al", "1d", 0.5, 0.5, 0.5]], "relaxed_in": "r²SCAN", "starting_structure": "a calculated one from the Alexandria database"}, "ground_state": {"method": "r²SCAN", "program": "dft", "energy_above_hull_meV_per_atom": 11, "magnetic_order": "none"}, "notes_on_the_results": {"notes": ["At Ir1, a coarser mesh of k-points changes the gradient by 15%.", "At Ir2, a coarser mesh of k-points changes the gradient by 14%.", "By Löwdin's projections in the DFT code, Ir1's d orbitals hold 8.15 electrons, and dxy + dx²−y² − (dxz + dyz)/2 − dz² is 0.00, with z along the axis of Vzz; Ir2's d orbitals hold 8.17 electrons, and dxy + dx²−y² − (dxz + dyz)/2 − dz² is 0.00, with z along the axis of Vzz. These counts move charge from anions to cations, so they compare only between sites with like neighbours, and to about 0.03 electron. A positive imbalance makes Vzz more positive, but uneven p orbitals, which aren't counted, often outweigh it.", "The gradient at Ir1 and Ir2 is less sure than the known error says.", "At Ga1, Ga2 and Al, a coarser mesh of k-points may change the gradient by up to a quarter, or by 0.04 × 10²¹ V/m² where it is small.", "At Ga1 the asymmetry comes out as 0.00, and 69Ga's coupling and highest NQR line as 0.14 and 0.07 MHz. Only Vzz is given as a value, and it shows only that the gradient is near zero, since in a metal so small a one may be mostly the k-mesh's noise."]}, "run_times": {"this_property": ["r²SCAN single point with electric field gradients (8 atoms, 3,610 k-points): 63 s on 4 vCPUs (Intel Xeon).", "r²SCAN single point with electric field gradients on a coarser k-mesh as a check (8 atoms, 1,734 k-points): 41 s on 4 vCPUs (Intel Xeon).", "r²SCAN single point (8 atoms, 768 k-points): 18 s on 4 vCPUs (AMD EPYC).", "Together these used 8.1 vCPU-minutes."]}}